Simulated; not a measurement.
{"formula": "Ba3Sb2S7", "space_group": "C2/c", "property": "point defect", "of": {"defect": "Cl on S's site", "site": ["S", "8f", 0.2458, 0.1013, 0.6349]}, "method": {"name": "HSE06 supercell at one k-point, with the atoms held where r²SCAN+rVV10 left them after a search in PBEsol, and corrected for its size", "program": "VASP 6.6.1, with our DFT code for the band gap and the permittivities, and pydefect 0.10.1 for the correction"}, "notes": ["VASP then ran HSE06 on six of the defect's structures and on the perfect cell, with the atoms held. Those are the states that were stable in r²SCAN or might become so, and the hybrid hasn't tested any other charge. The valence-band top is the perfect cell's highest level, moved by r²SCAN's step from its k-point to the true top, and the gap of 2.8 eV is HSE06's by our DFT code. These values leave out spin–orbit coupling, which hardly changes the ground state's gap.", "Only the nearest neighbours are listed, so longer bonds may be left out.", "The remaining notes are on the crystal's structure and ground state.", "The gap in r²SCAN+rVV10 is typically 20 to 30% too narrow, by our tests."], "caution": "Some of these results are doubtful; see the notes after them.", "structure": {"cell": {"a": 18.337, "b": 12.249, "c": 13.159, "beta": 110.14}, "sites": [["Ba", "8f", 0.0982, 0.0038, 0.1727], ["Ba", "8f", 0.1061, 0.4988, 0.1766], ["Ba", "8f", 0.131, 0.2551, 0.4428], ["Sb", "8f", 0.0836, 0.2769, 0.9079], ["Sb", "8f", 0.2304, 0.0283, 0.9897], ["S", "8f", 0.0523, 0.251, 0.6278], ["S", "8f", 0.0542, 0.2539, 0.1804], ["S", "8f", 0.0791, 0.4796, 0.9122], ["S", "8f", 0.0856, 0.0083, 0.9153], ["S", "8f", 0.1418, 0.2517, 0.1137], ["S", "8f", 0.2458, 0.1013, 0.6349], ["S", "8f", 0.2476, 0.1033, 0.362]], "relaxed_in": "r²SCAN+rVV10", "starting_structure": "a calculated one from the Materials Project"}, "values": {"host_band_gap_eV": 2.78, "stable_charges": null, "transition_levels": [{"charges": "+1/-1", "above_valence_band_eV": 1.23, "below_conduction_band_eV": 1.55}, {"charges": "-1/-3", "above_valence_band_eV": null, "below_conduction_band_eV": null}]}, "ground_state": {"method": "r²SCAN+rVV10", "program": "our DFT code", "energy_above_hull_meV_per_atom": 0, "magnetic_order": "none"}, "notes_on_the_results": {"notes": ["Charges from +1 to −3 were calculated, in a supercell of 48 atoms whose images lie 11.0 Å apart. There, at one mean-value k-point, away from Γ, VASP relaxed 20 defect structures with PBEsol, and then, with r²SCAN+rVV10, the best at each charge that the defect held. A relaxation stops, often at its first step in the second functional, once it is predicted to gain under 4 meV more in the first or 8 meV in the second, and that gain is counted. One that runs out of steps may have up to 50 meV left. The size correction (after Kumagai and Oba) uses a static permittivity of 10.5 to 12.3 by axis. Of three sites it is on the one that is lowest at a charge of +1, by 0.23 and 1.18 eV in PBEsol. Its other charges were started only there, and on another site its levels may differ. Of the seven sites that S has, only three were calculated.", "The study in r²SCAN has these doubts. At a charge of −3, but for the move of the conduction-band bottom to HSE06's, electrons are bound hardly more deeply than in the perfect crystal, if at all, and may lie on the host. So that charge isn't counted. Whether a charge more negative than −1 is stable isn't known, since that turns on an energy that this method can't give. The hybrid ran only on its structures, so a level beside a charge of −3 isn't settled here either.", "As the Fermi level rises through the gap, the defect's charge seems to go from +1 to −1, then −3. (+1/−1) lies 1.23 eV above the valence-band top and 1.55 eV below the conduction-band bottom. It takes more than one electron at once (negative U), and there the charge 0 lies 0.37 eV higher. (−1/−3) isn't settled, and came out 1.88 eV above the valence-band top and 0.90 eV below the conduction-band bottom. It takes more than one electron at once (negative U), and there the charge −2 lies 0.58 eV higher.", "Counting from the valence-band top, the study from r²SCAN+rVV10's energies, in the same gap, has (+1/−1) at 1.11 eV; (−1/−3) at 1.77 eV. Not all of that study's levels are settled.", "At a charge of +1, it has 1 Sb at 2.59 Å, where S had 1 Sb at 2.42 Å. At a charge of −1, it has 1 Sb at 3.09 Å, 4 Ba at 3.13 to 3.35 Å and 4 S at 3.48 to 3.73 Å, where S had 1 Sb at 2.42 Å, 4 Ba at 3.19 to 3.29 Å and 4 S at 3.60 to 3.78 Å, and one Sb atom has moved 0.9 Å off its site. At a charge of −3, it has 1 Sb at 3.10 Å, 4 Ba at 3.18 to 3.37 Å and 3 S at 3.53 to 3.67 Å, where S had 1 Sb at 2.42 Å, 4 Ba at 3.19 to 3.29 Å and 3 S at 3.62 to 3.78 Å, and one Sb atom has moved 0.9 Å off its site.", "HSE06 often makes so wide a gap too narrow, by a few tenths of an eV or, in the widest, by over 2 eV, so levels may lie further from one edge or both than is given, and one just inside the true gap may be missed."], "on_the_method": {"known_error": "Twenty donors' levels were 0.13 eV from measured ones on average, but the eight deeper than 0.1 eV were 0.3 off and the worst 1.2."}}, "run_times": {"this_property": ["Our DFT code, r²SCAN single point, 2 runs (48 atoms): 11 s (9 k-points) and 28 s (30 k-points) on 16 vCPUs (AMD EPYC).", "Our DFT code, r²SCAN single point with band energies, 3 runs (48 atoms, 9 k-points): from 45 s (bands at 37 k-points) to 59 s (bands at 34 k-points) on 16 vCPUs (AMD EPYC), summing to 2.5 min.", "Our DFT code, HSE06 single point with band energies (48 atoms, 4 k-points, bands at 3 k-points): 7.3 min on 32 vCPUs (AMD EPYC).", "Our DFT code, r²SCAN single point with band energies (48 atoms, 18 k-points, bands at 4 k-points): 16 s on 16 vCPUs (AMD EPYC).", "Our DFT code, r²SCAN DFPT Γ-point phonons, permittivity and Born charges with their ground state (48 atoms, 16 k-points, further k-points of its own for the field's response): 5.2 min on 16 vCPUs (AMD EPYC).", "pydefect, finite-size charge corrections, 54 runs: 2 to 4 s each on 4 vCPUs (AMD EPYC), summing to 2.4 min.", "Its runs, timed or not, include those on the perfect crystal, and the semilocal search for the defect's structures."]}}